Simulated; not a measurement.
{"formula": "La2Ag2O2TeSe", "space_group": "P4mm", "property": "electric field gradients and quadrupole couplings", "method": {"name": "r²SCAN", "program": "dft", "known_error": "In our tests on 74 crystals, 83 quadrupole couplings of various elements lay typically 10% from the measured ones, and within 25% four times in five, though small ones can be far off."}, "notes": ["The gradients are for atoms at rest. Vzz is the tensor's principal value of largest size. A coupling is the size of eQVzz/h, for the isotope's tabulated quadrupole moment Q (Stone, IAEA, INDC(NDS)-0833, 2021). A site's number counts its element's sites in the structure's order.", "Spin–orbit coupling is left out, which can move the gradients at and beside Te. In our tests it moved some heavy elements' by next to nothing, and Bi's in Bi₂Se₃ by over half.", "The remaining notes are on the crystal's structure and ground state.", "r²SCAN puts Cu's and Ag's filled d levels too high, so such a compound's gap is typically 0.6 to 1.1 eV too narrow, and can close.", "With spin–orbit coupling a gap in r²SCAN is usually too narrow, so it needn't be nearer the real one than the gap without."], "values": {"sites": {"Ag": {"Vzz_1e21_V_per_m2": -1.71, "asymmetry": 0.41}, "La1": {"Vzz_1e21_V_per_m2": 11.8, "asymmetry": 0.0, "Vzz_axis": "along c", "isotope": "139La", "quadrupole_coupling_size_MHz": 58.8, "highest_NQR_line_MHz": 12.6}, "La2": {"Vzz_1e21_V_per_m2": 11.4, "asymmetry": 0.0, "Vzz_axis": "along c", "isotope": "139La", "quadrupole_coupling_size_MHz": 56.8, "highest_NQR_line_MHz": 12.2}, "O": {"Vzz_1e21_V_per_m2": -0.35, "asymmetry": 0.11, "isotope": "17O", "quadrupole_coupling_size_MHz": 0.216, "highest_NQR_line_MHz": 0.065}, "Te": {"Vzz_1e21_V_per_m2": 20.6, "asymmetry": 0.0}, "Se": {"Vzz_1e21_V_per_m2": 6.8, "asymmetry": 0.0}}}, "structure": {"cell": {"a": 4.183, "c": 9.701}, "sites": [["Ag", "2c", 0.5, 0, 0], ["La", "1a", 0, 0, 0.3555], ["La", "1b", 0.5, 0.5, 0.5995], ["O", "2c", 0.5, 0, 0.4788], ["Te", "1a", 0, 0, 0.7943], ["Se", "1b", 0.5, 0.5, 0.1888]], "relaxed_in": "r²SCAN", "starting_structure": "a calculated one from the Open Quantum Materials Database"}, "ground_state": {"method": "r²SCAN", "program": "dft", "energy_above_hull_meV_per_atom": 3, "magnetic_order": "none"}, "run_times": {"this_property": ["r²SCAN single point with electric field gradients (8 atoms, 256 k-points): 20 s on 4 vCPUs (AMD EPYC)."]}}